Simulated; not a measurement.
{"formula": "Sr2Al2Si3", "space_group": "C2/m", "property": "orbital make-up of the electronic states", "method": {"name": "r²SCAN, with Löwdin's projections of the states", "program": "our DFT code", "known_error": "In our tests on 61 crystals, our DFT code and VASP agreed within 0.05 eV on a centre and 1 point on a share nine times in ten, but another choice of orbitals often changes a share by 10 to 60% of itself, and typically moves a centre by 0.1 eV, or by 0.3 for an early metal's d and 0.7 for a metal's p."}, "notes": ["Our DFT code projects the states on free atoms' orbitals, made orthogonal by Löwdin's method, and our own script averages over energy, so counts and shares are approximate.", "A shell's centre is the mean energy of the middle 80% of its filled states, over all its element's atoms, and its marks are the means around their 10% and 90% points. Its count includes its share of the bonds, so a formally empty shell has one too.", "Energies are from the Fermi level, and states are counted down to −17 eV. A shell may have gaps between its marks, so its centre is a mean and needn't be a level. Weight in a distant band can pull a mark far out, and the centre too.", "Densities of states are of both spins, and are converged to about 5%, except beside narrow peaks and in dips. Those at the Fermi level are averaged over about 0.1 eV, so beside a steep edge they take in its tail.", "The rest of the states lies in shells that aren't named, such as most elements' outer s, or in no orbital, as between the atoms. Most metals' empty p shells aren't projected on, so their neighbours' counts and shares take in part of that weight.", "The empty d shell of Sr is projected on for the shares, and not for the counts.", "The d shell of Sr is wide enough to take in part of the neighbours' states, so its weight at the Fermi level can be too high."], "structure": {"cell": {"a": 16.706, "b": 4.174, "c": 12.089, "beta": 125.46}, "sites": [["Sr", "4i", 0.1185, 0, 0.4591], ["Sr", "4i", 0.2323, 0, 0.8385], ["Al", "4i", 0.0816, 0, 0.1414], ["Al", "4i", 0.4671, 0, 0.1943], ["Si", "4i", 0.1039, 0, 0.9511], ["Si", "4i", 0.3522, 0, 0.715], ["Si", "4i", 0.4371, 0, 0.3857]], "relaxed_in": "r²SCAN", "starting_structure": "a calculated one from the Alexandria database"}, "values": {"filled_shells": {"Al 3p": {"electrons_per_atom": 2.0, "centre_eV": -3.91, "lower_mark_eV": -8.4, "upper_mark_eV": -1.1}, "Si 3p": {"electrons_per_atom": 3.5, "centre_eV": -2.04, "lower_mark_eV": -4.9, "upper_mark_eV": -0.4}}, "states_at_the_fermi_level_per_eV_per_atom": 0.36, "mean_states_per_eV_per_atom_in_ranges_from_the_fermi_level": {"−1.5 to 0 eV": 0.55, "−0.3 to 0 eV": 0.42, "0 to 0.3 eV": 0.23, "0 to 1.5 eV": 0.19}, "shares_at_the_fermi_level_percent": {"Si 3p": 68, "Sr 4d": 19, "Al 3p": 7, "the rest": 6}, "states_at_the_fermi_level_per_eV_per_atom_of_its_element": {"Sr 4d": 0.23, "Al 3p": 0.093, "Si 3p": 0.56}}, "ground_state": {"method": "r²SCAN", "program": "our DFT code", "energy_above_hull_meV_per_atom": 50, "magnetic_order": "none"}, "notes_on_the_results": {"notes": ["Within 1.5 eV of the Fermi level the density of states, per eV and atom and averaged over about 0.1 eV, is highest (0.73) at −1.00 eV. It stays above half of that from −2.88 to −0.03 eV, which reaches beyond those 1.5 eV. Within 1.5 eV of the Fermi level it is lowest (0.068) at +0.50 eV."]}, "run_times": {"this_property": ["Our DFT code, r²SCAN single point with density of states, 2 runs (14 atoms, 9×9×9 k-mesh, 17×17×17 k-mesh for the density of states): 2.5 to 2.8 min each on 16 vCPUs (AMD EPYC).", "Of these, the runs added for the analysis of the shells (methods run: r²SCAN) used 44 vCPU-minutes.", "Of these, the runs added for the analysis of the Fermi level (methods run: r²SCAN) used 41 vCPU-minutes.", "A calculation may also rest on runs that weren't added for it."]}}